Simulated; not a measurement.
{"formula": "Rh3PdSn2", "space_group": "Cmmm", "property": "orbital make-up of the electronic states", "method": {"name": "r²SCAN, with Löwdin's projections of the states", "program": "our DFT code", "known_error": "In our tests on 61 crystals, our DFT code and VASP agreed within 0.05 eV on a centre and 1 point on a share nine times in ten, but another choice of orbitals often changes a share by 10 to 60% of itself, and typically moves a centre by 0.1 eV, or by 0.3 for an early metal's d and 0.7 for a metal's p."}, "notes": ["Our DFT code projects the states on free atoms' orbitals, made orthogonal by Löwdin's method, and our own script averages over energy, so counts and shares are approximate.", "A shell's centre is the mean energy of the middle 80% of its filled states, over all its element's atoms, and its marks are the means around their 10% and 90% points. Its count includes its share of the bonds, so a formally empty shell has one too.", "Energies are from the Fermi level, and states are counted down to −12 eV, or −17 for Sn 5s and Sn 5p. A shell may have gaps between its marks, so its centre is a mean and needn't be a level. Weight in a distant band can pull a mark far out, and the centre too.", "Densities of states are of both spins, and are converged to about 5%, except beside narrow peaks and in dips. Those at the Fermi level are averaged over about 0.1 eV, so beside a steep edge they take in its tail.", "The rest of the states lies in shells that aren't named, such as most elements' outer s, or in no orbital, as between the atoms. Most metals' empty p shells aren't projected on, so their neighbours' counts and shares take in part of that weight.", "These states are calculated without spin–orbit coupling, which would split Sn 5p."], "values": {"filled_shells": {"Rh 4d": {"electrons_per_atom": 8.5, "centre_eV": -2.39, "lower_mark_eV": -4.7, "upper_mark_eV": -0.7}, "Pd 4d": {"electrons_per_atom": 9.3, "centre_eV": -2.9, "lower_mark_eV": -4.7, "upper_mark_eV": -0.9}, "Sn 5s": {"electrons_per_atom": 1.3, "centre_eV": -8.49, "lower_mark_eV": -10.3, "upper_mark_eV": -3.3}, "Sn 5p": {"electrons_per_atom": 2.5, "centre_eV": -4.35, "lower_mark_eV": -7.1, "upper_mark_eV": -1.6}}, "states_at_the_fermi_level_per_eV_per_atom": 0.58, "mean_states_per_eV_per_atom_in_ranges_from_the_fermi_level": {"−1.5 to 0 eV": 1.24, "−0.3 to 0 eV": 0.61, "0 to 0.3 eV": 0.54, "0 to 1.5 eV": 0.45}, "shares_at_the_fermi_level_percent": {"Rh 4d": 61, "Pd 4d": 16, "Sn 5p": 7, "Sn 5s": 4, "the rest": 11}, "states_at_the_fermi_level_per_eV_per_atom_of_its_element": {"Rh 4d": 0.71, "Pd 4d": 0.56, "Sn 5s": 0.065, "Sn 5p": 0.13}}, "structure": {"cell": {"a": 4.153, "b": 12.545, "c": 3.652}, "sites": [["Rh", "2a", 0, 0, 0], ["Rh", "4i", 0, 0.3277, 0], ["Pd", "2c", 0.5, 0, 0.5], ["Sn", "4j", 0, 0.1561, 0.5]], "relaxed_in": "r²SCAN", "starting_structure": "a calculated one from the Alexandria database"}, "ground_state": {"method": "r²SCAN", "program": "our DFT code", "energy_above_hull_meV_per_atom": 81, "magnetic_order": "none"}, "notes_on_the_results": {"notes": ["Within 1.5 eV of the Fermi level the density of states, per eV and atom and averaged over about 0.1 eV, is highest (2.17) at the lower end of that range. Within 1.5 eV of the Fermi level it is lowest (0.29) at +0.60 eV.", "The remaining notes are on the crystal's structure and ground state.", "Another structure of this formula, one from Alexandria in space group Pmc2_1, lies 81 meV per atom below the crystal."]}, "run_times": {"this_property": ["Our DFT code, r²SCAN single point with density of states (6 atoms, 810 k-points, 5,202-point k-mesh for the density of states): 49 s on 16 vCPUs (Intel Xeon)."]}}